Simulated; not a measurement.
{"series": "addition to dangling bonds, as the site changes (reaction: GeH₂(g) → GeH₂*; crystal: Si; face: (001)-2×1 with rebonded SB steps; cover of the other sites: none)", "what_changes": "the site", "about": "These values are gathered from the members' own records, and the series may have further members that aren't given here. A pair of members is compared in the methods that have both. The methods disagree on it if two put it in opposite orders, each by more than any stated margin, and it's otherwise too close to tell if one is within that margin. Signs are counted likewise. A percentage is null where the mean size is within the margin. Agreement between methods doesn't show that they're right.", "quantities": [{"quantity": "the largest rise on the whole way from the reactants to the products, any desorption included, in eV", "methods_and_checks": ["Plane-wave PAW DFT on slabs in the DFT code, with no zero-point terms. A learned potential proposed the structures, r²SCAN+rVV10 converged them, and any other method is a single point on those. This sort of step missed our check against measurements. Against the measured activation energy of acetylene's sticking on Si(001), with zero-point terms added and the lowest of our mechanisms, r²SCAN+rVV10 was 0.50 eV too low (311% of its size). On the same structures the error was 0.48 eV (302%) in HSE06-D3(BJ), 0.41 eV (255%) in rev-vdW-DF2, 0.01 eV (6%) in RPBE. An apparent activation energy of sticking is only a rough measure of the saddle's energy from the gas. RPBE has no dispersion term, so can put a state that dispersion binds, as it does a large adsorbed molecule, far too high. The methods' agreement is therefore also counted without it."], "members": [{"member": "at the two atoms of the upper terrace's last dimer (bare Si and bare Si)", "note": "No saddle was found. Its own record lists a doubt.", "r²SCAN+rVV10": 0.0}, {"member": "at two neighbouring rebonded atoms at a step's foot (bare Si and bare Si)", "note": "No saddle was found. Its own record lists a doubt.", "r²SCAN+rVV10": 0.0}]}, {"quantity": "the reaction energy, in eV", "methods_and_checks": ["Plane-wave PAW DFT on slabs in the DFT code, with no zero-point terms. A learned potential proposed the structures, r²SCAN+rVV10 converged them, and any other method is a single point on those. This sort of step missed our check against measurements. Against the measured activation energy of acetylene's sticking on Si(001), with zero-point terms added and the lowest of our mechanisms, r²SCAN+rVV10 was 0.50 eV too low (311% of its size). On the same structures the error was 0.48 eV (302%) in HSE06-D3(BJ), 0.41 eV (255%) in rev-vdW-DF2, 0.01 eV (6%) in RPBE. An apparent activation energy of sticking is only a rough measure of the saddle's energy from the gas. RPBE has no dispersion term, so can put a state that dispersion binds, as it does a large adsorbed molecule, far too high. The methods' agreement is therefore also counted without it."], "members": [{"member": "at the two atoms of the upper terrace's last dimer (bare Si and bare Si)", "note": "Its own record lists a doubt.", "r²SCAN+rVV10": -3.11, "HSE06-D3(BJ)": -3.08, "rev-vdW-DF2": -2.67, "RPBE": -2.37}, {"member": "at two neighbouring rebonded atoms at a step's foot (bare Si and bare Si)", "note": "Its own record lists a doubt.", "r²SCAN+rVV10": -3.47, "HSE06-D3(BJ)": -3.43, "rev-vdW-DF2": -3.0, "RPBE": -2.62}], "agreement": {"margin": 0.03, "all methods but RPBE": {"on_each_member's_sign": {"agree": 2, "disagree": 0}, "on_each_pair's_order": {"agree": 1, "disagree": 0}}, "all methods": {"on_each_member's_sign": {"agree": 2, "disagree": 0}, "on_each_pair's_order": {"agree": 1, "disagree": 0}}, "HSE06-D3(BJ) against r²SCAN+rVV10": {"on_each_member's_sign": {"agree": 2, "disagree": 0}, "on_each_pair's_order": {"agree": 1, "disagree": 0}, "mean_difference": 0.035, "mean_absolute_difference_as_percent_of_the_mean_size": 1.1, "mean_absolute_difference_in_changes_between_members_as_percent_of_their_mean_size": 2.8}, "rev-vdW-DF2 against r²SCAN+rVV10": {"on_each_member's_sign": {"agree": 2, "disagree": 0}, "on_each_pair's_order": {"agree": 1, "disagree": 0}, "mean_difference": 0.455, "mean_absolute_difference_as_percent_of_the_mean_size": 13.8, "mean_absolute_difference_in_changes_between_members_as_percent_of_their_mean_size": 8.3}, "RPBE against r²SCAN+rVV10": {"on_each_member's_sign": {"agree": 2, "disagree": 0}, "on_each_pair's_order": {"agree": 1, "disagree": 0}, "mean_difference": 0.795, "mean_absolute_difference_as_percent_of_the_mean_size": 24.2, "mean_absolute_difference_in_changes_between_members_as_percent_of_their_mean_size": 30.6}}}]}